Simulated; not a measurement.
{"formula": "C26H36N2O6P2", "space_group": "P-1", "property": "orbital make-up of the electronic states", "method": {"name": "r²SCAN+rVV10, with Löwdin's projections of the states", "program": "our DFT code", "known_error": "In our tests on 61 crystals, our DFT code and VASP agreed within 0.05 eV on a centre and 1 point on a share nine times in ten, but another choice of orbitals often changes a share by 10 to 60% of itself, and typically moves a centre by 0.1 eV, or by 0.3 for an early metal's d and 0.7 for a metal's p."}, "notes": ["Our DFT code projects the states on free atoms' orbitals, made orthogonal by Löwdin's method, and our own script averages over energy, so counts and shares are approximate.", "A shell's centre is the mean energy of the middle 80% of its filled states, over all its element's atoms, and its marks are the means around their 10% and 90% points. Its count includes its share of the bonds, so a formally empty shell has one too.", "Energies are from the valence-band top, and states are counted down to −12 eV. A shell may have gaps between its marks, so its centre is a mean and needn't be a level. Weight in a distant band can pull a mark far out, and the centre too.", "The shares of the highest filled and the lowest empty state are means over any states that are degenerate with them. Those within 0.3 eV can differ, since a flatter band nearby can outweigh that state.", "The rest of the states lies in shells that aren't named, such as most elements' outer s, or in no orbital, as between the atoms.", "The remaining notes are on the crystal's structure and ground state.", "In a crystal of molecules, the gap in r²SCAN+rVV10 was typically 35 to 45% narrower than by G₀W₀ in our tests."], "caution": "Some of these results are doubtful; see the notes after them.", "values": {"filled_shells": {"C 2p": {"electrons_per_atom": 2.9, "centre_eV": -4.5, "lower_mark_eV": -8.7, "upper_mark_eV": -1.1}, "H 1s": {"electrons_per_atom": 0.7, "centre_eV": -4.96, "lower_mark_eV": -9.7, "upper_mark_eV": -2.3}, "P 3p": {"electrons_per_atom": 1.2, "centre_eV": -5.88, "lower_mark_eV": -9.9, "upper_mark_eV": -2.1}, "O 2p": {"electrons_per_atom": 4.7, "centre_eV": -3.58, "lower_mark_eV": -7.8, "upper_mark_eV": -1.2}, "N 2p": {"electrons_per_atom": 3.8, "centre_eV": -4.38, "lower_mark_eV": -10.1, "upper_mark_eV": -0.2}}, "shares_within_0.3_eV_of_the_valence_band_top_percent": {"N 2p": 53, "C 2p": 21, "H 1s": 12, "O 2p": 8, "P 3p": 2, "the rest": 4}, "shares_within_0.3_eV_of_the_conduction_band_bottom_percent": {"C 2p": 89, "H 1s": 2, "the rest": 8}, "shares_of_the_highest_filled_state_percent": {"N 2p": 53, "C 2p": 24, "H 1s": 11, "O 2p": 6, "P 3p": 1, "the rest": 4}, "shares_of_the_lowest_empty_state_percent": {"C 2p": 87, "H 1s": 3, "the rest": 9}}, "structure": {"cell": {"a": 6.182, "b": 10.415, "c": 11.441, "alpha": 64.72, "beta": 87.22, "gamma": 72.57}, "sites": [["C", "2i", 0.01, 0.1908, 0.2255], ["C", "2i", 0.0565, 0.1412, 0.1291], ["C", "2i", 0.1104, 0.0969, 0.3514], ["C", "2i", 0.1464, 0.4197, 0.6596], ["C", "2i", 0.2004, 0.2176, 0.5937], ["C", "2i", 0.2033, 0.9992, 0.1579], ["C", "2i", 0.2424, 0.1548, 0.83], ["C", "2i", 0.256, 0.9542, 0.3807], ["C", "2i", 0.2822, 0.2573, 0.6941], ["C", "2i", 0.3039, 0.9047, 0.2838], ["C", "2i", 0.3395, 0.4524, 0.0927], ["C", "2i", 0.4471, 0.3687, 0.013], ["C", "2i", 0.4638, 0.7513, 0.3164], ["H", "2i", -0.0351, 0.434, 0.6668], ["H", "2i", -0.022, 0.2127, 0.0307], ["H", "2i", 0.0163, 0.2383, 0.5932], ["H", "2i", 0.1044, 0.6985, 0.7964], ["H", "2i", 0.0722, 0.1344, 0.427], ["H", "2i", 0.0599, 0.1747, 0.8386], ["H", "2i", 0.1726, 0.492, 0.5608], ["H", "2i", 0.1738, 0.533, 0.0435], ["H", "2i", 0.2374, 0.9603, 0.0829], ["H", "2i", 0.2413, 0.2826, 0.4965], ["H", "2i", 0.2785, 0.0991, 0.6189], ["H", "2i", 0.3153, 0.1727, 0.9046], ["H", "2i", 0.319, 0.038, 0.8489], ["H", "2i", 0.3304, 0.8794, 0.4795], ["H", "2i", 0.3117, 0.3748, 0.1882], ["H", "2i", 0.3255, 0.323, 0.9913], ["H", "2i", 0.4023, 0.7242, 0.9309], ["H", "2i", 0.4457, 0.6754, 0.4157], ["P", "2i", 0.4704, 0.466, 0.7533], ["O", "2i", 0.2109, 0.4721, 0.7478], ["O", "2i", 0.397, 0.6999, 0.2269], ["O", "2i", 0.4663, 0.4183, 0.3589], ["N", "2i", 0.4896, 0.5299, 0.1088]], "relaxed_in": "r²SCAN+rVV10", "starting_structure": "a measured one from the Crystallography Open Database"}, "ground_state": {"method": "r²SCAN+rVV10", "program": "our DFT code", "energy_above_hull_meV_per_atom": 155, "magnetic_order": "none"}, "notes_on_the_results": {"notes": ["What a shell has below the lowest energy that is counted, as in the 2s bands of N, O and F, is left out, so its count can be short. That limit may run through a band here, so the marks and centres of N 2p may depend on it.", "The remaining notes are on the crystal's structure and ground state.", "Its volume ends 6% smaller than in the measured structure from which it began. The calculation leaves out thermal and zero-point expansion."]}, "run_times": {"this_property": ["Our DFT code, r²SCAN+rVV10 single point with density of states (72 atoms, 45 k-points, 420-point k-mesh for the density of states): 3.4 min on 16 vCPUs (AMD EPYC)."]}}